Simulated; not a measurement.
{"formula": "Rb4AgCd3F12", "space_group": "Im-3m", "property": "effective masses", "method": {"name": "r²SCAN without spin–orbit coupling or phonons, as the bare bands' conductivity masses, averaged over each edge's carriers at 300 K", "program": "The DFT code and BoltzTraP2 26.3.1"}, "notes": ["The distance to the next band is the least at one k-point, among the states within 0.1 eV of the edge.", "The masses are averaged over magnetic domains.", "The moments are held in their order, which a real crystal may have lost at 300 K. Another order, even of nearly the same energy, can halve or double a heavy mass.", "The calculated cell is nearly 8 copies of a smaller one. That folds the bands, so the next band can be the same one, brought from another wavevector.", "The remaining notes are on the crystal's structure and ground state.", "r²SCAN can choose the wrong magnetic order, or give one to a crystal that really has none."], "caution": "Some of these results are doubtful; see the notes after them.", "values": {"electron_mass_mₑ": 15, "electron_density_of_states_mass_mₑ": 11, "effective_density_of_conduction_states_at_300_K_per_cm3": 9e+20, "distance_to_the_next_conduction_band_of_its_spin_eV": 2.69, "hole_mass_mₑ": 1.9, "hole_density_of_states_mass_mₑ": 1.8, "effective_density_of_valence_states_at_300_K_per_cm3": 6e+19, "distance_to_the_next_valence_band_of_its_spin_eV": 0.28}, "structure": {"cell": {"a": 8.821}, "sites": [["Rb", "8c", 0.25, 0.25, 0.25], ["Ag", "2a", 0, 0, 0], ["Cd", "6b", 0, 0.5, 0.5], ["F", "12d", 0.25, 0, 0.5], ["F", "12e", 0.25, 0, 0]], "relaxed_in": "r²SCAN", "starting_structure": "a calculated one from the Alexandria database"}, "ground_state": {"method": "r²SCAN", "program": "dft", "energy_above_hull_meV_per_atom": 19, "magnetic_order": "antiferromagnetic"}, "notes_on_the_results": {"notes": ["The gap of these bands, 0.41 eV, is well under HSE06's, 2.01, so their edges may be other states than the real ones, or have other shapes.", "The remaining notes are on the crystal's structure and ground state.", "A distortion to a lower symmetry strains the crystal by up to 1.4% and shifts atoms by up to 0.09 Å, which is averaged out in the structure that is given.", "Without a U, the gap in r²SCAN of a compound with moments on an open d shell can be several times too narrow."], "on_the_method": {"known_error": "We have no test on magnets or on bands as narrow as its electrons', whose masses depend strongly on the functional, and whose real carriers often hop as small polarons."}}, "run_times": {"this_property": ["r²SCAN single point with band energies, 7 runs (40 atoms, 63 k-points, spin-polarised): from 31 s (bands at 30 k-points) to 5.8 min (bands at 160 k-points) on 16 vCPUs, summing to 27 min.", "BoltzTraP2, band interpolation and Boltzmann transport (40 atoms, 6 bands, 312 irreducible k-points): 3 s on 4 vCPUs (Intel Xeon).", "Together these used 7.3 vCPU-hours."]}}